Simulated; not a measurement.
{"material": "amorphous SiO₂/largely crystalline HfO₂ with an oxide layer of 75% Lu and 25% V", "family": "dipole layers between amorphous silica and largely crystalline hafnia", "design": {"dopant": "Lu", "codopant": "V", "share": 25}, "added_cations_1e14_per_cm2": {"Lu": 5.44, "V": 1.81}, "method": "Learned potentials made this structure. NEP89 quenched the two films, and PET-MAD relaxed them, and then, with every mass set to 25 u, melted the middle of the stack at 5000 K, held it at 3200 K for 4.5 ps, cooled it to 1400 K in 9 ps and then to 100 K, and relaxed it. r²SCAN at 500 eV (PAW, Γ point, dipole correction) then relaxed it for up to 12 steps, towards 0.12 eV/Å. Atoms tagged 0 stayed where the potentials put them, and those tagged 2 moved as one body. The undoped stacks' and crystalline oxides' values were calculated beforehand in the DFT code, with the same PAW files. A threshold shift is the vacuum step of a blank, which is the same stack with a layer of HfO₂, less this stack's.", "check_against_measurements": "This method missed its check: for six elements, differences between mean shifts were 0.32 V off, where 0.25 was allowed and predicting no change gives 0.44. That supports a large change's direction, and not its size. The other quantities are unchecked. No measured shift was compared for Lu. No measured shift was compared for V.", "limits": "There is no silicon channel, gate metal or fixed charge, and the layer was put at the interface by hand. The potentials have no explicit long-range electrostatics. PET-MAD's energies favour large dipoles more than r²SCAN's do, so it probably exaggerates differences between layers. The slab's free faces can set its gap. The melt's height is fixed by an assumed volume for each oxide, which the added thickness mostly repeats.", "note": "This is one small glass. Its step scatters from glass to glass by 0.6 to 1.2 V, depending on the layer, so only the mean of many is a prediction. A state's shares are as the DFT code divides it among the atoms, and another division would give other shares.", "zero_of_the_shifts": "The blank only adds HfO₂ to HfO₂, which should shift nothing, yet its vacuum step lies 0.26 ± 0.05 V from that of the stack with no layer, for an unknown cause. So the zero of these shifts is unsure by about that much, and those from the blank were mostly more negative than the measured ones. This layer's mean shift is negative from the blank and positive from the stack with no layer, so the calculation doesn't show which way it moves a threshold.", "threshold_shift_of_all_cells_V": {"mean": -0.107, "standard_error": 0.081, "cells": 127, "mean_from_the_stack_with_no_layer": 0.166}, "r2SCAN": {"vacuum_step_hafnia_less_silica_eV": -1.879, "slab_gap_eV": 1.831, "highest_filled_state_shares": {"O": 0.92, "Si": 0.01, "Hf": 0.01, "Lu": 0.05, "V": 0.0}, "lowest_empty_state_shares": {"O": 0.28, "Si": 0.02, "Hf": 0.0, "Lu": 0.0, "V": 0.7}, "threshold_shift_V": -0.048, "largest_force_left_eV_per_angstrom": 0.084, "dopants": {"Lu": {"effective_coordination_number": 5.01, "oxygen_bond_angstrom": 2.189, "share_of_its_oxygens_on_Si": 0.33, "share_of_its_oxygens_on_Hf": 0.67}, "V": {"effective_coordination_number": 3.82, "oxygen_bond_angstrom": 1.697, "share_of_its_oxygens_on_Si": 0.5, "share_of_its_oxygens_on_Hf": 0.25}}, "Si_O_Si_bridges": 43, "oxygens_on_one_Si": 11, "O_O_bonds": 0}, "structure_from_the_learned_potentials": {"cell_angstrom": [10.5, 10.5, 29.0], "elements": "O O O O Si O O Si Si Si O O Si O O O O Si Si O O O O O Si Si O Si O O O O O Si Si Si O Si Si Si Si O O O O O O Si O O O O O O O O O O Si Si Si O O Si O O Si O O O Si O O O O O Hf O O Hf O O O O Hf O O O O O O O Hf O Hf O Hf O O Hf O O Hf Hf Hf Hf O Hf Hf O O Hf O O Hf O O O O O O Hf Hf O Hf O O O O O Hf Hf Hf O O Hf O Hf O O Hf O O O O O O O Lu O O O O O Lu O O V O Lu O V Lu Lu Lu O", "tags": "1011010000011000100100010110010101111111100011011001010111101110100100012111122221221221111122111222111211122112121221212111211212122222122112221111111111111111111111", "positions_angstrom": [[1.584, 5.699, 10.614], [8.428, 9.501, 7.259], [1.423, 2.715, 9.24], [0.142, 8.009, 13.628], [6.46, 1.243, 5.782], [6.879, 3.57, 11.442], [7.334, 5.438, 5.5], [0.918, 10.482, 6.297], [5.293, 10.36, 8.027], [8.407, 6.592, 5.958], [3.147, 2.494, 5.866], [8.725, 7.935, 11.881], [6.971, 1.981, 11.54], [2.041, 4.934, 5.836], [6.105, 4.55, 7.749], [6.341, 0.931, 7.375], [4.994, 0.025, 9.62], [0.314, 2.493, 8.109], [7.405, 8.448, 7.954], [1.615, 0.291, 9.83], [0.814, 1.424, 7.019], [8.409, 8.034, 5.127], [5.873, 8.886, 7.566], [5.042, 5.047, 10.112], [0.693, 5.272, 6.704], [4.508, 1.371, 10.399], [5.452, 1.396, 11.784], [3.574, 0.929, 5.911], [9.287, 2.164, 8.502], [4.912, 2.602, 9.437], [3.861, 0.274, 7.386], [3.091, 1.504, 11.198], [2.281, 0.068, 5.399], [0.765, 9.63, 9.128], [1.487, 4.788, 11.989], [8.373, 7.203, 10.477], [5.553, 5.517, 12.702], [0.791, 6.612, 9.495], [9.231, 1.117, 9.808], [9.018, 7.971, 13.459], [1.43, 1.856, 10.627], [7.872, 6.982, 7.45], [10.147, 10.115, 5.348], [5.003, 0.852, 5.113], [10.112, 1.166, 14.312], [1.16, 8.179, 9.743], [0.218, 3.897, 7.368], [7.395, 2.812, 16.712], [0.119, 5.301, 15.346], [9.927, 5.966, 5.932], [1.153, 6.205, 7.931], [7.591, 8.309, 9.56], [7.592, 0.254, 5.122], [2.531, 5.049, 13.248], [3.555, 4.084, 7.876], [1.502, 3.21, 11.686], [0.018, 5.267, 12.603], [8.197, 9.066, 14.25], [9.764, 5.212, 14.009], [6.264, 4.364, 6.118], [6.174, 5.064, 11.312], [9.705, 10.109, 9.422], [9.678, 6.553, 9.764], [4.898, 4.13, 8.79], [10.271, 1.613, 10.968], [6.743, 2.852, 5.668], [3.355, 4.049, 6.251], [7.37, 6.002, 10.808], [0.94, 9.397, 7.501], [4.732, 4.597, 5.562], [8.635, 9.6, 5.65], [7.691, 1.23, 10.314], [4.548, 9.547, 22.072], [3.604, 9.222, 18.079], [5.848, 2.733, 17.085], [3.484, 2.748, 18.1], [1.272, 1.077, 16.058], [7.317, 0.801, 23.832], [2.019, 9.546, 21.866], [0.777, 2.548, 23.454], [7.316, 7.804, 23.843], [6.296, 5.951, 17.801], [7.316, 4.296, 23.838], [4.873, 4.302, 23.88], [2.119, 2.65, 19.611], [4.873, 7.796, 23.883], [4.552, 2.55, 22.067], [8.399, 9.664, 18.412], [8.789, 7.872, 16.66], [2.884, 7.579, 14.606], [0.237, 9.521, 19.478], [3.149, 7.87, 20.307], [6.022, 2.548, 23.461], [9.795, 9.547, 22.075], [4.606, 4.366, 17.838], [3.301, 4.278, 20.269], [7.081, 2.538, 19.842], [4.874, 0.8, 23.883], [7.268, 6.056, 21.883], [6.02, 9.547, 23.464], [8.249, 2.395, 18.069], [1.651, 0.741, 18.119], [9.654, 7.893, 18.566], [0.771, 6.048, 23.457], [9.945, 0.685, 18.713], [2.265, 9.562, 19.593], [8.79, 5.961, 18.248], [3.433, 7.798, 22.352], [6.016, 6.049, 23.464], [8.421, 4.25, 20.201], [0.967, 7.205, 18.755], [8.68, 7.8, 22.365], [5.95, 4.173, 19.512], [7.266, 9.549, 21.879], [7.265, 5.903, 19.676], [4.55, 6.05, 22.064], [10.129, 4.302, 23.885], [6.023, 9.647, 17.13], [2.07, 7.801, 23.83], [5.924, 0.881, 19.446], [9.796, 6.052, 22.071], [2.338, 6.071, 19.668], [6.971, 9.698, 19.775], [8.425, 0.851, 20.274], [3.436, 4.299, 22.349], [3.756, 6.21, 18.203], [8.49, 7.672, 20.213], [2.023, 2.55, 21.866], [6.042, 7.924, 19.392], [2.07, 4.295, 23.823], [5.061, 7.864, 17.62], [3.438, 0.798, 22.349], [8.684, 4.3, 22.364], [10.13, 0.8, 23.883], [9.799, 2.552, 22.071], [0.775, 9.546, 23.456], [1.304, 4.53, 18.853], [8.687, 0.799, 22.361], [2.07, 0.796, 23.82], [7.809, 1.45, 12.831], [7.646, 6.295, 16.278], [2.02, 6.054, 21.87], [10.127, 7.796, 23.887], [7.272, 2.554, 21.877], [3.438, 0.762, 15.698], [1.244, 9.479, 15.666], [7.96, 4.258, 16.296], [7.726, 1.695, 15.55], [4.403, 0.737, 17.561], [3.95, 4.68, 15.892], [9.003, 3.727, 13.93], [5.856, 7.093, 15.7], [0.671, 2.928, 16.644], [8.592, 6.404, 14.126], [3.365, 1.15, 13.555], [9.863, 0.43, 16.758], [2.321, 9.9, 13.229], [1.664, 8.706, 14.258], [3.096, 0.804, 20.223], [4.335, 6.061, 14.266], [1.927, 2.289, 14.404], [8.784, 2.042, 14.102], [8.033, 9.86, 16.182], [1.918, 4.156, 15.299], [9.966, 4.025, 18.087], [0.112, 2.409, 19.462]]}, "structure_after_r2SCAN": {"cell_angstrom": [10.5, 10.5, 29.0], "elements": "O O O O Si O O Si Si Si O O Si O O O O Si Si O O O O O Si Si O Si O O O O O Si Si Si O Si Si Si Si O O O O O O Si O O O O O O O O O O Si Si Si O O Si O O Si O O O Si O O O O O Hf O O Hf O O O O Hf O O O O O O O Hf O Hf O Hf O O Hf O O Hf Hf Hf Hf O Hf Hf O O Hf O O Hf O O O O O O Hf Hf O Hf O O O O O Hf Hf Hf O O Hf O Hf O O Hf O O O O O O O Lu O O O O O Lu O O V O Lu O V Lu Lu Lu O", "tags": "1011010000011000100100010110010101111111100011011001010111101110100100012111122221221221111122111222111211122112121221212111211212122222122112221111111111111111111111", "positions_angstrom": [[1.678, 5.707, 10.542], [8.428, 9.501, 7.259], [1.432, 2.706, 9.226], [0.22, 8.102, 13.552], [6.46, 1.243, 5.782], [6.956, 3.53, 11.31], [7.334, 5.438, 5.5], [0.918, 10.482, 6.297], [5.293, 10.36, 8.027], [8.407, 6.592, 5.958], [3.147, 2.494, 5.866], [8.827, 7.939, 11.77], [6.995, 1.947, 11.444], [2.041, 4.934, 5.836], [6.105, 4.55, 7.749], [6.341, 0.931, 7.375], [4.982, 0.014, 9.62], [0.314, 2.493, 8.109], [7.405, 8.448, 7.954], [1.627, 0.289, 9.851], [0.814, 1.424, 7.019], [8.409, 8.034, 5.127], [5.873, 8.886, 7.566], [5.059, 5.031, 10.12], [0.693, 5.272, 6.704], [4.5, 1.382, 10.353], [5.461, 1.416, 11.741], [3.574, 0.929, 5.911], [9.287, 2.164, 8.502], [4.938, 2.592, 9.395], [3.861, 0.274, 7.386], [3.102, 1.558, 11.157], [2.281, 0.068, 5.399], [0.787, 9.629, 9.13], [1.566, 4.817, 11.919], [8.418, 7.189, 10.405], [5.711, 5.421, 12.685], [0.832, 6.622, 9.476], [9.237, 1.094, 9.78], [9.109, 8.026, 13.333], [1.422, 1.866, 10.618], [7.872, 6.982, 7.45], [10.147, 10.115, 5.348], [5.003, 0.852, 5.113], [10.265, 1.202, 14.069], [1.195, 8.183, 9.743], [0.218, 3.897, 7.368], [7.516, 2.917, 16.472], [0.184, 5.318, 15.267], [9.927, 5.966, 5.932], [1.153, 6.205, 7.931], [7.598, 8.311, 9.55], [7.592, 0.254, 5.122], [2.632, 5.073, 13.155], [3.555, 4.084, 7.876], [1.472, 3.238, 11.654], [0.134, 5.384, 12.528], [8.243, 9.133, 14.055], [9.857, 5.263, 13.908], [6.264, 4.364, 6.118], [6.258, 5.023, 11.251], [9.727, 10.092, 9.412], [9.72, 6.536, 9.706], [4.898, 4.13, 8.79], [10.259, 1.611, 10.953], [6.743, 2.852, 5.668], [3.355, 4.049, 6.251], [7.425, 5.983, 10.741], [0.94, 9.397, 7.501], [4.732, 4.597, 5.562], [8.635, 9.6, 5.65], [7.677, 1.148, 10.235], [4.669, 9.654, 21.784], [3.701, 9.315, 17.843], [5.99, 2.841, 16.935], [3.581, 2.821, 17.808], [1.396, 1.108, 15.82], [7.438, 0.907, 23.544], [2.14, 9.652, 21.578], [0.898, 2.654, 23.166], [7.437, 7.91, 23.555], [6.377, 6.034, 17.583], [7.437, 4.402, 23.55], [4.994, 4.408, 23.592], [2.224, 2.738, 19.316], [4.994, 7.902, 23.595], [4.673, 2.656, 21.779], [8.529, 9.785, 18.159], [8.858, 7.987, 16.418], [2.978, 7.638, 14.442], [0.341, 9.632, 19.207], [3.25, 7.968, 20.034], [6.142, 2.654, 23.172], [9.916, 9.653, 21.787], [4.699, 4.467, 17.712], [3.435, 4.385, 19.945], [7.22, 2.646, 19.561], [4.996, 0.906, 23.595], [7.389, 6.162, 21.594], [6.141, 9.654, 23.176], [8.408, 2.493, 17.801], [1.75, 0.851, 17.898], [9.766, 8.018, 18.291], [0.892, 6.154, 23.168], [10.066, 0.817, 18.433], [2.355, 9.663, 19.338], [8.888, 6.081, 17.976], [3.554, 7.904, 22.063], [6.137, 6.155, 23.176], [8.573, 4.359, 19.917], [1.062, 7.299, 18.483], [8.802, 7.906, 22.077], [6.083, 4.287, 19.328], [7.387, 9.656, 21.59], [7.39, 6.017, 19.416], [4.671, 6.156, 21.776], [10.25, 4.408, 23.597], [6.156, 9.761, 17.025], [2.191, 7.907, 23.542], [6.047, 1.004, 19.233], [9.918, 6.158, 21.782], [2.427, 6.185, 19.389], [7.081, 9.806, 19.484], [8.554, 0.962, 19.998], [3.557, 4.405, 22.06], [3.864, 6.338, 17.974], [8.627, 7.786, 19.941], [2.144, 2.657, 21.578], [6.168, 8.004, 19.172], [2.191, 4.401, 23.535], [5.152, 7.953, 17.41], [3.559, 0.904, 22.061], [8.805, 4.406, 22.075], [10.251, 0.906, 23.595], [9.92, 2.658, 21.783], [0.896, 9.652, 23.168], [1.488, 4.629, 18.455], [8.808, 0.905, 22.072], [2.191, 0.902, 23.532], [7.857, 1.433, 12.724], [7.725, 6.403, 16.06], [2.141, 6.161, 21.582], [10.248, 7.902, 23.599], [7.393, 2.66, 21.589], [3.596, 0.766, 15.531], [1.394, 9.476, 15.623], [8.038, 4.372, 16.049], [7.855, 1.79, 15.328], [4.508, 0.825, 17.418], [4.076, 4.772, 15.75], [9.11, 3.78, 13.734], [5.933, 7.234, 15.504], [0.729, 2.921, 16.421], [8.693, 6.463, 14.006], [3.58, 1.196, 13.441], [9.979, 0.47, 16.494], [2.374, 10.016, 13.177], [1.755, 8.77, 14.162], [3.242, 0.904, 19.928], [4.441, 6.121, 14.135], [2.122, 2.354, 14.271], [8.933, 2.088, 13.875], [8.102, 9.974, 15.961], [2.043, 4.204, 15.207], [10.082, 4.159, 17.807], [0.233, 2.546, 19.208]]}, "run_times": ["melt and quench of 2 cells with the learned potential PET-MAD, 64 runs (166 atoms): 2,154 to 5,784 s each on 4 vCPUs (AMD EPYC, Intel Xeon).", "r²SCAN relaxation, 128 runs (166 atoms): 105 to 1,331 s each on 16 vCPUs (AMD EPYC, Intel Xeon).", "HSE06 single point, 4 runs (166 atoms): 448 to 877 s each on 16 vCPUs (AMD EPYC, Intel Xeon)."]}